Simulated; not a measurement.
{"formula": "Sc3Pd4Ga2", "space_group": "C2/m", "property": "Bader charges", "method": {"name": "r²SCAN, with Bader's analysis of the density", "program": "our DFT code", "known_error": "In our tests on over 100 crystals, our DFT code's and VASP's mean charges of an element differed by 0.01 e in the median, and by about 0.3 e at most, in perchlorates, where our DFT code's match a calculation with all the electrons."}, "notes": ["Sites are numbered by element in the order of the structure's list, and are given only where an element's atoms differ by 0.05 e or more.", "A Bader charge is not an oxidation state: in a salt it's usually smaller, and in an alloy it also counts how the atoms share the space.", "Our own script averages the atoms' charges, and gives any maximum of the density on a bond between two like atoms of a non-metal or metalloid to those atoms.", "Electrons between the atoms, as in an electride, count as an atom's unless the density has a maximum there."], "values": {"mean_charges_e": {"Sc": 1.59, "Pd": -1.19, "Ga": 0.0}, "charges_of_unlike_sites_e": {"Sc1": 1.66, "Sc2": 1.55, "Pd1": -1.34, "Pd2": -1.05}, "mean_basin_volumes_Å3": {"Sc": 11.3, "Pd": 22.4, "Ga": 17.0}}, "structure": {"cell": {"a": 8.632, "b": 4.306, "c": 8.475, "beta": 92.33}, "sites": [["Sc", "2a", 0, 0, 0], ["Sc", "4i", 0.3652, 0, 0.5996], ["Pd", "4i", 0.0708, 0, 0.6442], ["Pd", "4i", 0.3048, 0, 0.9049], ["Ga", "4i", 0.3392, 0, 0.2076]], "relaxed_in": "r²SCAN", "starting_structure": "a calculated one from the Alexandria database"}, "ground_state": {"method": "r²SCAN", "program": "our DFT code", "energy_above_hull_meV_per_atom": 85, "magnetic_order": "none"}, "run_times": {"this_property": ["Our DFT code, r²SCAN single point with Bader charges (9 atoms, 576 k-points): 14 s on 16 vCPUs (AMD EPYC)."]}}